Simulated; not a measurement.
{"formula": "V3S5", "space_group": "P1", "property": "refractive index and optical absorption", "method": {"name": "r²SCAN by independent particles, moved to HSE06's gap, without excitons, local fields, phonons or spin–orbit coupling", "program": "dft", "known_error": "We have no test on magnets, and in our tests on 54 other crystals with direct gaps over 1.2 eV, it missed the refractive index measured below the gap by 3% on average."}, "notes": ["HSE06 can open a false gap in a magnetic chalcogenide, pnictide or intermetallic compound of V, Cr, Fe, Co or Ni that is really a metal, or make a real gap far too wide: in one of our tests three times the measured one.", "The onsets share the error of HSE06's gap. In our tests on 44 magnetic insulators of 3d metals, HSE06 missed the measured gap, mostly an edge of absorption, by 0.7 eV on average, and was usually too wide.", "The remaining notes are on the crystal's structure and ground state.", "r²SCAN can choose the wrong magnetic order, or give one to a crystal that really has none."], "caution": "Some of these results are doubtful; see the notes after them.", "structure": {"cell": {"a": 5.58, "b": 7.112, "c": 7.832, "alpha": 110.81, "beta": 97.18, "gamma": 104.92}, "sites": [["V", "1a", 0, 0, 0], ["V", "1a", 0.0706, 0.2906, 0.8008], ["V", "1a", 0.1991, 0.3955, 0.3934], ["V", "1a", 0.4132, 0.8018, 0.7985], ["V", "1a", 0.6074, 0.1938, 0.1935], ["V", "1a", 0.7991, 0.598, 0.5958], ["S", "1a", 0.0444, 0.652, 0.8916], ["S", "1a", 0.1024, 0.9419, 0.7042], ["S", "1a", 0.2411, 0.0559, 0.2921], ["S", "1a", 0.3028, 0.3406, 0.1008], ["S", "1a", 0.4331, 0.4503, 0.6922], ["S", "1a", 0.4956, 0.7368, 0.498], ["S", "1a", 0.6396, 0.852, 0.0927], ["S", "1a", 0.7032, 0.1453, 0.8995], ["S", "1a", 0.8427, 0.2525, 0.4946], ["S", "1a", 0.9007, 0.5401, 0.3025]], "relaxed_in": "r²SCAN", "starting_structure": "a guess, made by putting other elements into another crystal's structure, and relaxing or resizing it with learned potentials"}, "values": {"refractive_index_at_long_wavelengths": 4.39, "electronic_permittivity": 19.3, "refractive_index_at_589_nm": 3.8, "refractive_index_at_589_nm_by_polarisation": {"at 22° from b": 3.3, "at 12° from a": 3.91, "at 36° from c": 4.15}, "birefringence_at_long_wavelengths": 1.099, "birefringence_at_589_nm": 0.855, "abbe_number": null, "onset_of_direct_absorption_at_1_per_μm_eV": 0.75, "onset_above_band_gap_eV": 0.01, "onset_of_direct_absorption_at_10_per_μm_eV": 0.79, "direct_absorption_at_589_nm_per_μm": 29, "efficiency_of_an_ideal_solar_cell_0.5_μm_thick_by_direct_absorption_percent": 24.4}, "ground_state": {"method": "r²SCAN", "program": "dft", "energy_above_hull_meV_per_atom": 55, "magnetic_order": "antiferromagnetic"}, "notes_on_the_results": {"notes": ["Every transition is moved up by 0.49 eV, which makes the least direct gap 0.75 eV, as in HSE06. That is also its band gap, to within 0.02 eV.", "The transition across r²SCAN's least direct gap is weak: its Kane energy 2|p|²/m is 0.08 eV, as a mean over polarisations. No transition at that point up to 3.0 eV higher has a mean Kane energy of 1 eV. But absorption is strong just above that gap, so the transition across the least direct gap doesn't describe the edge.", "The polarisations' onsets lie close together: their spread, from where one reaches 1 per μm to where all do, is 0.02 eV.", "Up to 8 eV, the mean ε₂, smoothed, has peaks of 17 at 0.9 eV, 13 at 2.3 eV and 13 at 4.4 eV.", "Light of 589 nm lies above the direct gap, so the index there is the real part of a complex one, which we haven't tested and which can change fast with the wavelength. The mean index doesn't rise from 656 nm to 486, where it is 3.78 and 3.29, so it has no Abbe number.", "Sunlight (AM1.5G) offers 58.5 mA/cm² above the band gap of 0.74 eV, of which a film 500 nm thick on a mirror, with no reflection at its front, absorbs 57.8. With only the radiative loss of a perfect absorber with that gap, a film's efficiency would be 24.4%. That is as uncertain as the absorption near the edge.", "The shift exceeds the gap that it corrects, so the strength of the absorption near the edge is uncertain. Where that absorption is strong, the index is uncertain too, even at long wavelengths. In a magnet one shift for all transitions is crude, and those within an ion's own shell, which colour many such crystals, are missing.", "The remaining notes are on the crystal's structure and ground state.", "Another structure of this formula, one from the Materials Project in space group P-1, lies 30 meV per atom below the crystal.", "Calculated moments can open a gap as narrow as this crystal's in one that is really a metal, as r²SCAN's do in TaSe₂, though a real gap may also be wider."]}, "run_times": {"this_property": ["HSE06 single point with band energies, 3 runs (32 atoms, 18 k-points, spin-polarised): from 16 min (bands at 6 k-points) to 27 min (bands at 7 k-points) on 32 vCPUs, summing to 64 min.", "PBEsol+U single point, 7 runs (32 atoms, 6 k-points, spin-polarised): 24 to 67 s each on 4 vCPUs (AMD EPYC), summing to 6.3 min.", "PBEsol+U search for the lowest filling of the orbitals (32 atoms, 6 k-points, spin-polarised, light settings): 2.3 min on 4 vCPUs (AMD EPYC).", "r²SCAN single point with independent-particle optics, 2 runs (32 atoms, 192 k-points, spin-polarised): 22 min (1 k-point for the optics, 98 empty bands) and 68 min (170 empty bands) on 16 vCPUs.", "Together these used 59 vCPU-hours."]}}